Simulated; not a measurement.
{"material": "amorphous La₀.₈Al₀.₂O₁.₂₉N₀.₁₄ on GaN", "family": "amorphous insulators on GaN and silicon carbide", "design": {"channel": "GaN", "host": "La", "guest": "Al", "share": 0.2, "nitrogen": 0.1}, "what": "one cell of amorphous La₀.₈Al₀.₂O₁.₂₉N₀.₁₄", "formula": "Al8La32N6O51", "method": "Quenched from the melt with the learned potential PET-MAD, which also gave the vibrations, and relaxed with its cell in r²SCAN (our DFT code). The gap with vibrations is from one snapshot, so its difference from the gap at rest is noisy. A gap is at Γ. It passes over one filled level for every 20 anions, and up to as many empty ones that are spread over fewer than ten atoms. The optical permittivity is from r²SCAN in VASP.", "check_against_measurements": {"summary": "Barriers for holes were compared with 18 photoemission values from three groups, mostly of simple oxides on GaN. A change of insulator within one group's values was 0.63 eV off, against 1.03 eV for predicting no change, but among the metal oxides alone it was hardly better than predicting no change. Barriers for electrons failed the same check (1.6 eV off, no better than no change), and oxynitrides, the interface's own dipole and the other properties are unchecked.", "properties": {"barrier for holes": {"bar": "missed, with an error in a change of 0.63 eV, where 0.5 was allowed and predicting no change gives 1.03", "least_change_taken_as_resolved": "0.65 eV"}}, "failed": {"barrier for electrons": "an error in a change of 1.63 eV, against a bar of 0.50 and 1.60 for predicting no change"}}, "known_limit": "Against 12 measured cases on GaN and SiC, ten of this method's conduction edges were within about 0.8 eV, as often high as low. MgO's was about 3 eV too low, and that of an oxide of Al and Ti 1.5 eV too high. So a change in the barrier for electrons between insulators was no better than predicting none.", "caveats": ["By our own rule, a cell is partly crystallised if its cations' strongest Bragg peak is over half a perfect crystal's. Glassy ones have 0.15 to 0.4 of it, and some lie between.", "The hybrid's gaps of these glasses can miss those of real films by about 2 eV either way. Silica's is 9.9 eV against a measured 8.9 (Afanas'ev and Stesmans, 2000), and MgO's barriers on GaN are 2.3 eV for holes and 0.1 for electrons, against a measured 1.2 and 2.8 (Supardan and colleagues, 2019)."], "quench_ps": 14.4, "partly_crystallised": false, "density_g_cm3": 5.683, "optical_permittivity_zz": 4.263, "gap_ev": {"r2scan": 3.124, "hse06": 3.885, "dielectric_dependent_pbe0": 4.496, "dielectric_dependent_pbe0_with_vibrations": 4.598}, "cations": {"Al": {"anions_around": 4.0, "median_bond_angstrom": 1.776}, "La": {"anions_around": 6.312, "median_bond_angstrom": 2.48}}, "largest_force_left_ev_angstrom": 0.168, "structure_from_learned_potential": {"lattice_angstrom": [[11.707, 0.0, 0.0], [0.0, 11.707, 0.0], [0.0, 0.0, 11.707]], "sites_fractional": [["La", 0.7325, 0.1629, 0.6912], ["O", 0.5336, 0.8729, 0.514], ["La", 0.1175, 0.0569, 0.9095], ["O", 0.1274, 0.0184, 0.7015], ["O", 0.7086, 0.9271, 0.3588], ["O", 0.0241, 0.9459, 0.2086], ["La", 0.8322, 0.8533, 0.2145], ["Al", 0.0471, 0.7688, 0.0073], ["La", 0.7417, 0.858, 0.5675], ["La", 0.2177, 0.528, 0.8552], ["La", 0.2023, 0.2836, 0.3539], ["La", 0.3301, 0.5776, 0.4209], ["La", 0.5328, 0.8505, 0.3167], ["O", 0.3532, 0.493, 0.0191], ["O", 0.0432, 0.1699, 0.0795], ["O", 0.0962, 0.3897, 0.9677], ["La", 0.9206, 0.6502, 0.7872], ["O", 0.8441, 0.1161, 0.2104], ["Al", 0.6431, 0.7091, 0.8563], ["O", 0.0019, 0.3784, 0.441], ["O", 0.5913, 0.5933, 0.9527], ["N", 0.304, 0.0054, 0.9587], ["O", 0.6904, 0.9718, 0.7253], ["O", 0.5946, 0.3156, 0.7427], ["La", 0.0308, 0.0497, 0.5055], ["N", 0.037, 0.877, 0.8982], ["La", 0.1692, 0.8252, 0.6801], ["La", 0.1804, 0.8526, 0.2881], ["O", 0.1162, 0.2401, 0.7628], ["La", 0.4537, 0.757, 0.6591], ["O", 0.5443, 0.8298, 0.8893], ["N", 0.8186, 0.1458, 0.8741], ["O", 0.0857, 0.5571, 0.6909], ["O", 0.7269, 0.9402, 0.0559], ["O", 0.3543, 0.9544, 0.3093], ["La", 0.3253, 0.8135, 0.9768], ["O", 0.4828, 0.2978, 0.0693], ["O", 0.0465, 0.1536, 0.326], ["N", 0.6439, 0.679, 0.7], ["La", 0.4994, 0.6075, 0.1421], ["La", 0.4042, 0.102, 0.143], ["O", 0.3498, 0.171, 0.7205], ["La", 0.6875, 0.4904, 0.6624], ["O", 0.3849, 0.4465, 0.7697], ["Al", 0.3603, 0.3754, 0.1135], ["O", 0.4941, 0.6606, 0.335], ["O", 0.0589, 0.6287, 0.9441], ["Al", 0.9939, 0.0906, 0.2013], ["O", 0.6262, 0.4751, 0.2054], ["O", 0.2928, 0.7115, 0.553], ["La", 0.5351, 0.3289, 0.3227], ["O", 0.3721, 0.4414, 0.249], ["O", 0.3776, 0.1995, 0.3306], ["O", 0.1513, 0.6525, 0.3311], ["O", 0.1758, 0.7623, 0.0989], ["O", 0.2646, 0.415, 0.5089], ["O", 0.8695, 0.3184, 0.6368], ["La", 0.8297, 0.93, 0.8739], ["O", 0.3561, 0.9284, 0.6787], ["O", 0.0876, 0.3783, 0.2024], ["O", 0.5428, 0.0495, 0.9977], ["N", 0.7859, 0.7335, 0.9129], ["La", 0.8963, 0.3342, 0.2378], ["O", 0.2892, 0.7163, 0.811], ["La", 0.4505, 0.0361, 0.8161], ["La", 0.0779, 0.5748, 0.1621], ["La", 0.7145, 0.5812, 0.3519], ["O", 0.5383, 0.454, 0.4959], ["Al", 0.5853, 0.9031, 0.019], ["La", 0.0967, 0.376, 0.6154], ["O", 0.8104, 0.4856, 0.8306], ["Al", 0.8643, 0.3807, 0.4998], ["O", 0.8176, 0.3447, 0.0527], ["La", 0.7112, 0.1588, 0.056], ["O", 0.5921, 0.1479, 0.2317], ["Al", 0.2059, 0.1474, 0.6801], ["La", 0.7864, 0.5811, 0.0498], ["O", 0.0996, 0.8686, 0.47], ["La", 0.521, 0.4101, 0.9037], ["N", 0.2028, 0.1693, 0.5264], ["O", 0.9473, 0.7241, 0.1148], ["O", 0.832, 0.0521, 0.5404], ["O", 0.8863, 0.5297, 0.2343], ["O", 0.6884, 0.7054, 0.1916], ["O", 0.9337, 0.7811, 0.6352], ["La", 0.9941, 0.6694, 0.4803], ["O", 0.2628, 0.2612, 0.1131], ["O", 0.4858, 0.8377, 0.1132], ["O", 0.8396, 0.7387, 0.3977], ["La", 0.4271, 0.3295, 0.614], ["La", 0.7166, 0.1167, 0.3861], ["Al", 0.1229, 0.2983, 0.0797], ["O", 0.5508, 0.1705, 0.5105], ["La", 0.9179, 0.3224, 0.8766], ["O", 0.831, 0.5277, 0.5239], ["O", 0.7647, 0.33, 0.3974], ["La", 0.3899, 0.0541, 0.4887]]}, "structure_after_r2scan": {"lattice_angstrom": [[11.166, 0.277, 0.378], [0.277, 12.211, 0.055], [0.378, 0.055, 11.936]], "sites_fractional": [["La", 0.7726, 0.1579, 0.6975], ["O", 0.5867, 0.7549, 0.4857], ["La", 0.1033, 0.0606, 0.8889], ["O", 0.1388, 0.0055, 0.6826], ["O", 0.6538, 0.9774, 0.3858], ["O", 0.0469, 0.9654, 0.27], ["La", 0.838, 0.8805, 0.2303], ["Al", 0.0499, 0.76, 0.0012], ["La", 0.7374, 0.872, 0.5542], ["La", 0.2129, 0.5111, 0.8677], ["La", 0.187, 0.2897, 0.3442], ["La", 0.3123, 0.5588, 0.4342], ["La", 0.5231, 0.8466, 0.3143], ["O", 0.2867, 0.5123, 0.0525], ["O", 0.0893, 0.1443, 0.0989], ["O", 0.1007, 0.344, 0.9506], ["La", 0.9026, 0.6234, 0.7782], ["O", 0.8519, 0.0757, 0.1919], ["Al", 0.6303, 0.7102, 0.8719], ["O", 0.0369, 0.4154, 0.4376], ["O", 0.5756, 0.6215, 0.9853], ["N", 0.2982, 0.0026, 0.9423], ["O", 0.6813, 0.9857, 0.7209], ["O", 0.6212, 0.2986, 0.739], ["La", 0.0504, 0.024, 0.4758], ["N", 0.0543, 0.8655, 0.8893], ["La", 0.1595, 0.8161, 0.6946], ["La", 0.205, 0.8266, 0.2809], ["O", 0.1425, 0.2198, 0.7407], ["La", 0.4501, 0.6864, 0.6499], ["O", 0.555, 0.8435, 0.8997], ["N", 0.862, 0.1247, 0.8686], ["O", 0.0474, 0.476, 0.7592], ["O", 0.7298, 0.933, 0.0525], ["O", 0.3467, 0.9665, 0.3073], ["La", 0.326, 0.8119, 0.9453], ["O", 0.5012, 0.3951, 0.0851], ["O", 0.9891, 0.1851, 0.3298], ["N", 0.6149, 0.6421, 0.7386], ["La", 0.4576, 0.6062, 0.1527], ["La", 0.3579, 0.0743, 0.1148], ["O", 0.3745, 0.1298, 0.6589], ["La", 0.6862, 0.4742, 0.6514], ["O", 0.4055, 0.4353, 0.7923], ["Al", 0.3472, 0.3936, 0.1177], ["O", 0.3861, 0.7069, 0.3126], ["O", 0.0335, 0.6184, 0.9631], ["Al", 0.0027, 0.094, 0.2158], ["O", 0.5957, 0.5242, 0.2578], ["O", 0.1944, 0.6327, 0.5787], ["La", 0.5304, 0.3475, 0.3163], ["O", 0.3305, 0.442, 0.2605], ["O", 0.3858, 0.2039, 0.2973], ["O", 0.1403, 0.6458, 0.3272], ["O", 0.1833, 0.7526, 0.0854], ["O", 0.2942, 0.3795, 0.506], ["O", 0.8839, 0.3267, 0.6144], ["La", 0.8357, 0.9079, 0.858], ["O", 0.3824, 0.8661, 0.7109], ["O", 0.0782, 0.3687, 0.183], ["O", 0.5401, 0.0611, 0.0042], ["N", 0.7862, 0.7291, 0.9029], ["La", 0.865, 0.3538, 0.2194], ["O", 0.2781, 0.6849, 0.8097], ["La", 0.4665, 0.0089, 0.7908], ["La", 0.0902, 0.5672, 0.1646], ["La", 0.7129, 0.6124, 0.378], ["O", 0.5125, 0.5051, 0.5407], ["Al", 0.5794, 0.917, 0.0246], ["La", 0.1086, 0.3631, 0.6166], ["O", 0.7774, 0.4709, 0.8328], ["Al", 0.8882, 0.4084, 0.4894], ["O", 0.8148, 0.3251, 0.0372], ["La", 0.7306, 0.1447, 0.0511], ["O", 0.6782, 0.2404, 0.2311], ["Al", 0.2157, 0.1249, 0.6464], ["La", 0.7845, 0.6347, 0.0735], ["O", 0.1277, 0.8453, 0.4745], ["La", 0.5696, 0.4344, 0.9041], ["N", 0.1975, 0.1544, 0.4967], ["O", 0.9406, 0.7586, 0.1168], ["O", 0.8444, 0.0466, 0.5333], ["O", 0.8803, 0.5415, 0.223], ["O", 0.6848, 0.7401, 0.2216], ["O", 0.9232, 0.7831, 0.6587], ["La", 0.0106, 0.68, 0.4869], ["O", 0.2877, 0.2677, 0.0918], ["O", 0.4639, 0.8658, 0.1149], ["O", 0.8487, 0.7764, 0.405], ["La", 0.4416, 0.321, 0.6357], ["La", 0.7473, 0.1453, 0.388], ["Al", 0.1334, 0.2813, 0.0735], ["O", 0.5606, 0.2212, 0.476], ["La", 0.9253, 0.3303, 0.8678], ["O", 0.8465, 0.547, 0.5377], ["O", 0.7712, 0.3802, 0.4057], ["La", 0.4061, 0.0921, 0.4443]]}, "run_times": ["r²SCAN and HSE06 on the channel's crystal in our DFT code (4 atoms): 11 s on 16 vCPUs (Intel Xeon).", "melt, quench and vibrations of the glass with PET-MAD, 6 runs (97 atoms): 1,445 to 1,793 s each on 4 vCPUs (AMD EPYC).", "r²SCAN relaxation of the glass in our DFT code, 6 runs (97 atoms): 278 to 640 s each on 16 vCPUs (AMD EPYC, Intel Xeon).", "levels of the glass in our DFT code, once with HSE06 and twice with dielectric-dependent PBE0, 6 runs (97 atoms): 256 to 972 s each on 16 vCPUs (AMD EPYC, Intel Xeon).", "melt and quench of the insulator on the channel with PET-MAD, 10 runs (276 atoms): 503 to 1,625 s each on 16 vCPUs (AMD EPYC, Intel Xeon).", "r²SCAN relaxation of the stack in our DFT code, 10 runs (366 atoms): 636 to 1,813 s each on 16 vCPUs (Intel Xeon)."]}